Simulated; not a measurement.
{"material": "amorphous SiO₂/largely crystalline HfO₂ with an oxide layer of P, at 10.9×10¹⁴ cations/cm²", "family": "thinner and thicker dipole layers between amorphous silica and largely crystalline hafnia", "design": {"dopant": "P", "codopant": null, "share": 50, "cations": 12}, "added_cations_1e14_per_cm2": {"P": 10.88}, "method": "Learned potentials made this structure. NEP89 quenched the two films, and PET-MAD relaxed them, and then, with every mass set to 25 u, melted the middle of the stack at 5000 K, held it at 3200 K for 4.5 ps, cooled it to 1400 K in 9 ps and then to 100 K, and relaxed it. r²SCAN at 500 eV (PAW, Γ point, dipole correction) then relaxed it for up to 12 steps, towards 0.12 eV/Å. Atoms tagged 0 stayed where the potentials put them, and those tagged 2 moved as one body. The undoped stacks' and crystalline oxides' values were calculated beforehand in the DFT code, with the same PAW files. A threshold shift is the vacuum step of a blank, which is the same stack with a layer of HfO₂, less this stack's. In trials with P alone, at eight cations a cell, no chain of bonds joined the silica to the hafnia in 3 of 16 cells. The shift of such a cell is that of two separate faces with the oxide between them, and not of a bonded gate stack. The blank's layer has as many cations as this one. What HSE06 adds to the blank is taken from a blank with eight. No cell was tested for whether bonds still join the silica to the hafnia.", "check_against_measurements": "At this dose the method failed its check. With La, Al and Y, mean shifts from the blank were 0.37 V off, where predicting no shift gives 0.29, though the three came out in the measured order. From the stack with no layer, which wasn't the check's zero, they were 0.20 V off. The measured values were interpolated or scaled from other doses, and the other elements and quantities are unchecked at this one. No measured shift was compared for P.", "limits": "There is no silicon channel, gate metal or fixed charge, and the layer was put at the interface by hand. The potentials have no explicit long-range electrostatics. PET-MAD's energies favour large dipoles more than r²SCAN's do, so it probably exaggerates differences between layers. The slab's free faces can set its gap. The melt's height is fixed by an assumed volume for each oxide, which the added thickness mostly repeats.", "note": "This is one small glass. Its step scatters from glass to glass by 0.6 to 1.2 V, depending on the layer, so only the mean of many is a prediction. A state's shares are as the DFT code divides it among the atoms, and another division would give other shares.", "zero_of_the_shifts": "The blank only adds HfO₂ to HfO₂, which should shift nothing, yet its vacuum step lies 0.41 ± 0.05 V from that of the stack with no layer, for an unknown cause. So the zero of these shifts is unsure by about that much, and those from the blank were mostly more negative than the measured ones.", "threshold_shift_of_all_cells_V": {"mean": -1.039, "standard_error": 0.156, "cells": 119, "mean_from_the_stack_with_no_layer": -0.634}, "left_out_of_the_mean_because": "the gap was under 0.2 eV", "r2SCAN": {"vacuum_step_hafnia_less_silica_eV": -0.321, "slab_gap_eV": 0.041, "highest_filled_state_shares": {"O": 0.96, "Si": 0.0, "Hf": 0.04, "P": 0.0}, "lowest_empty_state_shares": {"O": 0.96, "Si": 0.0, "Hf": 0.04, "P": 0.0}, "threshold_shift_V": -1.602, "largest_force_left_eV_per_angstrom": 0.183, "dopants": {"P": {"effective_coordination_number": 3.72, "oxygen_bond_angstrom": 1.533, "share_of_its_oxygens_on_Si": 0.24, "share_of_its_oxygens_on_Hf": 0.57}}, "Si_O_Si_bridges": 42, "oxygens_on_one_Si": 12, "O_O_bonds": 0}, "structure_from_the_learned_potentials": {"cell_angstrom": [10.5, 10.5, 32.0], "elements": "O O O O O O Si O Si Si Si O O O O O Si Si Si O O O O O O Si Si Si O O O Si O O O O Si O O O O Si O O O O Si Si O O Si Si O O Si O O O O O Si Si Si Si O O O Si O O O Si O O Hf O O Hf Hf Hf O O O Hf O O O O Hf O O O Hf O O Hf O O O O Hf O Hf O O Hf O O O O O O Hf Hf Hf O Hf Hf O O O Hf Hf O Hf O O O Hf O Hf O O O O O O O O Hf Hf O O Hf O O O P O P O P O O P O O P P O O O P O O O P O O P O O O O O P O P O O O O O O P O", "tags": "010001100100101110101101100111011110100001101111011100001100000110101010222211121121122122122121222111221222211122111111122211121211212121222211111111111111111111111111111111111111111111", "positions_angstrom": [[2.609, 7.785, 8.162], [6.952, 4.799, 11.4], [5.663, 5.964, 8.378], [4.306, 8.141, 6.213], [8.296, 1.01, 6.05], [7.73, 7.33, 12.099], [7.958, 0.846, 10.775], [8.242, 5.737, 7.373], [5.286, 4.387, 8.312], [9.932, 3.761, 11.764], [10.488, 8.053, 6.327], [6.395, 3.799, 7.303], [2.954, 1.9, 12.044], [2.153, 3.563, 5.593], [5.291, 3.689, 9.738], [1.124, 9.7, 9.474], [2.038, 6.84, 13.93], [8.825, 5.439, 5.887], [1.258, 8.153, 9.006], [3.838, 4.085, 7.65], [4.709, 0.825, 10.336], [9.47, 5.34, 11.741], [0.274, 1.742, 5.883], [7.404, 2.32, 10.365], [6.699, 9.164, 13.75], [6.728, 1.001, 6.38], [0.624, 3.317, 6.127], [5.448, 9.964, 14.362], [7.864, 6.594, 9.677], [9.508, 0.601, 10.503], [6.477, 1.127, 8.008], [5.72, 0.241, 9.188], [1.313, 5.822, 14.987], [7.008, 10.229, 10.077], [5.447, 2.614, 12.088], [6.797, 8.0, 7.397], [0.808, 3.43, 9.286], [1.538, 8.068, 5.809], [9.853, 0.628, 8.078], [2.889, 5.972, 6.138], [6.051, 10.086, 5.956], [2.099, 5.944, 10.872], [1.238, 1.853, 9.456], [4.785, 4.361, 5.233], [4.722, 0.201, 13.07], [1.73, 4.548, 10.078], [4.481, 1.302, 11.906], [0.233, 0.555, 9.437], [9.567, 6.902, 5.589], [9.928, 3.468, 10.159], [7.942, 8.157, 13.496], [8.03, 6.025, 11.212], [9.976, 4.324, 5.558], [4.895, 9.647, 8.278], [7.15, 6.618, 8.19], [6.222, 2.207, 5.396], [4.643, 8.886, 15.286], [1.202, 7.144, 10.259], [7.487, 4.775, 5.124], [0.604, 3.731, 7.682], [3.409, 4.463, 6.116], [5.507, 8.925, 6.959], [6.265, 3.812, 5.682], [6.311, 3.384, 10.949], [1.99, 6.021, 12.49], [0.049, 7.833, 7.979], [1.694, 1.382, 14.234], [2.859, 7.511, 6.578], [9.91, 4.154, 14.905], [9.984, 9.557, 5.978], [9.314, 8.966, 13.506], [9.77, 0.587, 6.471], [8.851, 3.631, 24.862], [1.858, 8.882, 24.869], [7.102, 10.296, 25.347], [3.602, 1.236, 26.876], [0.22, 2.638, 22.774], [2.421, 8.334, 19.046], [2.054, 3.311, 22.395], [5.353, 2.383, 26.45], [9.713, 5.763, 19.669], [4.044, 2.321, 22.521], [3.607, 8.927, 26.827], [5.934, 4.743, 17.453], [0.93, 3.347, 19.31], [1.855, 6.16, 25.059], [7.104, 6.487, 26.871], [7.562, 5.329, 16.334], [7.103, 5.046, 25.346], [1.854, 3.632, 24.865], [3.418, 2.115, 18.604], [5.357, 3.629, 24.863], [3.603, 10.295, 25.35], [1.316, 7.891, 20.804], [8.853, 8.88, 24.865], [1.855, 8.7, 22.732], [0.105, 6.486, 26.874], [5.352, 0.908, 25.062], [7.104, 1.237, 26.872], [7.154, 2.095, 22.501], [8.954, 3.5, 22.737], [5.424, 5.306, 21.478], [8.853, 2.384, 26.447], [3.605, 3.678, 26.821], [8.542, 3.86, 20.733], [1.856, 7.631, 26.451], [1.854, 0.91, 25.061], [0.103, 1.238, 26.874], [3.606, 6.485, 26.872], [0.211, 10.142, 23.192], [3.304, 7.413, 22.667], [2.893, 10.02, 20.069], [0.104, 10.297, 25.35], [3.604, 5.046, 25.345], [5.462, 3.832, 22.718], [2.01, 10.211, 17.688], [3.837, 0.618, 21.523], [1.634, 1.286, 19.117], [7.217, 4.613, 23.319], [7.261, 2.316, 14.348], [0.02, 9.865, 16.159], [5.354, 7.632, 26.447], [1.854, 2.383, 26.449], [0.103, 8.928, 26.825], [3.584, 5.984, 21.347], [3.623, 4.686, 23.236], [0.204, 7.646, 23.168], [8.854, 0.907, 25.059], [10.439, 6.455, 21.532], [5.352, 8.88, 24.862], [0.363, 9.995, 14.176], [3.676, 7.009, 19.655], [5.354, 6.158, 25.057], [10.029, 5.129, 23.048], [7.101, 8.929, 26.822], [5.866, 0.408, 21.197], [7.104, 3.68, 26.823], [3.519, 3.918, 20.338], [0.101, 3.679, 26.82], [0.104, 5.047, 25.347], [8.854, 7.632, 26.45], [8.855, 6.159, 25.059], [1.659, 5.113, 21.558], [9.08, 9.081, 22.738], [1.47, 8.328, 13.918], [3.703, 6.143, 10.513], [7.753, 0.79, 12.414], [0.501, 9.722, 17.608], [5.602, 3.313, 18.984], [0.085, 5.19, 15.68], [0.579, 8.26, 18.066], [4.138, 7.498, 15.901], [8.462, 0.193, 21.345], [0.809, 3.051, 12.392], [8.154, 6.709, 16.102], [7.332, 5.203, 18.931], [9.198, 3.727, 18.267], [4.572, 7.458, 10.82], [1.573, 1.679, 12.76], [5.214, 6.548, 16.376], [3.123, 7.828, 16.953], [0.676, 4.706, 17.094], [8.384, 1.772, 13.464], [9.762, 6.46, 16.093], [7.889, 6.946, 14.565], [0.577, 2.175, 17.264], [4.068, 3.466, 18.988], [5.874, 3.093, 16.205], [3.547, 6.839, 14.573], [0.229, 3.445, 17.968], [7.857, 7.852, 16.957], [9.488, 1.133, 14.194], [3.897, 4.545, 17.882], [8.755, 2.997, 12.585], [7.779, 1.429, 16.728], [8.651, 4.706, 19.464], [8.801, 7.634, 21.514], [7.156, 0.618, 21.993], [3.33, 10.169, 23.118], [10.395, 0.1, 18.719], [7.171, 10.124, 23.223], [2.06, 1.673, 21.078], [5.732, 0.702, 15.389], [3.717, 8.459, 11.478], [6.702, 1.86, 15.857], [0.878, 0.441, 12.209]]}, "structure_after_r2SCAN": {"cell_angstrom": [10.5, 10.5, 32.0], "elements": "O O O O O O Si O Si Si Si O O O O O Si Si Si O O O O O O Si Si Si O O O Si O O O O Si O O O O Si O O O O Si Si O O Si Si O O Si O O O O O Si Si Si Si O O O Si O O O Si O O Hf O O Hf Hf Hf O O O Hf O O O O Hf O O O Hf O O Hf O O O O Hf O Hf O O Hf O O O O O O Hf Hf Hf O Hf Hf O O O Hf Hf O Hf O O O Hf O Hf O O O O O O O O Hf Hf O O Hf O O O P O P O P O O P O O P P O O O P O O O P O O P O O O O O P O P O O O O O O P O", "tags": "010001100100101110101101100111011110100001101111011100001100000110101010222211121121122122122121222111221222211122111111122211121211212121222211111111111111111111111111111111111111111111", "positions_angstrom": [[2.609, 7.785, 8.162], [6.976, 4.82, 11.338], [5.663, 5.964, 8.378], [4.306, 8.141, 6.213], [8.296, 1.01, 6.05], [7.684, 7.361, 12.003], [7.955, 0.859, 10.723], [8.242, 5.737, 7.373], [5.286, 4.387, 8.312], [9.947, 3.834, 11.748], [10.488, 8.053, 6.327], [6.395, 3.799, 7.303], [3.036, 2.039, 11.989], [2.153, 3.563, 5.593], [5.286, 3.689, 9.734], [1.137, 9.71, 9.455], [1.966, 6.945, 13.687], [8.825, 5.439, 5.887], [1.258, 8.168, 8.99], [3.838, 4.085, 7.65], [4.707, 0.879, 10.28], [9.48, 5.406, 11.696], [0.274, 1.742, 5.883], [7.428, 2.335, 10.291], [6.814, 9.177, 13.684], [6.728, 1.001, 6.38], [0.624, 3.317, 6.127], [5.51, 9.945, 14.201], [7.892, 6.624, 9.639], [9.502, 0.594, 10.485], [6.477, 1.127, 8.008], [5.717, 0.245, 9.17], [1.05, 6.29, 14.869], [6.992, 10.227, 10.07], [5.528, 2.628, 12.067], [6.797, 8.0, 7.397], [0.803, 3.425, 9.267], [1.538, 8.068, 5.809], [9.853, 0.628, 8.078], [2.889, 5.972, 6.138], [6.051, 10.086, 5.956], [2.086, 5.927, 10.784], [1.238, 1.859, 9.437], [4.785, 4.361, 5.233], [4.766, 0.2, 12.949], [1.761, 4.542, 9.994], [4.526, 1.359, 11.843], [0.24, 0.558, 9.434], [9.567, 6.902, 5.589], [9.936, 3.505, 10.147], [8.073, 8.246, 13.3], [8.04, 6.049, 11.158], [9.976, 4.324, 5.558], [4.895, 9.647, 8.278], [7.15, 6.618, 8.19], [6.222, 2.207, 5.396], [4.669, 8.805, 15.002], [1.194, 7.146, 10.225], [7.487, 4.775, 5.124], [0.604, 3.731, 7.682], [3.409, 4.463, 6.116], [5.507, 8.925, 6.959], [6.265, 3.812, 5.682], [6.352, 3.398, 10.902], [1.882, 5.96, 12.388], [0.049, 7.833, 7.979], [1.744, 1.432, 14.105], [2.859, 7.511, 6.578], [9.995, 4.314, 14.526], [9.984, 9.557, 5.978], [9.386, 9.118, 13.099], [9.77, 0.587, 6.471], [8.913, 3.778, 24.201], [1.92, 9.029, 24.208], [7.164, 10.443, 24.686], [3.664, 1.383, 26.215], [0.223, 2.822, 22.21], [2.502, 8.353, 18.537], [2.142, 3.43, 21.888], [5.415, 2.53, 25.789], [9.751, 5.71, 19.156], [4.124, 2.45, 21.932], [3.669, 9.074, 26.166], [5.839, 4.766, 17.097], [0.96, 3.328, 18.913], [1.916, 6.307, 24.398], [7.166, 6.634, 26.21], [7.288, 5.309, 15.72], [7.165, 5.193, 24.684], [1.916, 3.779, 24.203], [3.569, 1.939, 18.614], [5.418, 3.776, 24.202], [3.665, 10.442, 24.689], [1.501, 7.742, 20.23], [8.915, 9.027, 24.204], [2.008, 8.886, 22.038], [0.167, 6.633, 26.212], [5.414, 1.056, 24.4], [7.166, 1.384, 26.21], [7.14, 2.207, 21.928], [8.89, 3.531, 22.136], [5.416, 5.509, 20.839], [8.914, 2.53, 25.786], [3.667, 3.825, 26.16], [8.558, 3.766, 20.121], [1.918, 7.778, 25.79], [1.916, 1.057, 24.4], [0.165, 1.385, 26.213], [3.667, 6.632, 26.211], [0.271, 10.287, 22.478], [3.424, 7.594, 22.134], [2.741, 9.96, 19.827], [0.165, 10.444, 24.688], [3.666, 5.193, 24.684], [5.5, 3.994, 22.052], [1.999, 10.219, 17.352], [3.905, 0.784, 20.905], [1.558, 1.266, 18.798], [7.28, 4.765, 22.624], [7.294, 2.314, 14.309], [-0.007, 9.834, 15.839], [5.416, 7.779, 25.786], [1.916, 2.53, 25.788], [0.165, 9.075, 26.164], [3.551, 6.161, 20.798], [3.681, 4.832, 22.594], [0.278, 7.836, 22.494], [8.915, 1.054, 24.398], [10.478, 6.58, 20.909], [5.414, 9.027, 24.201], [0.421, 10.08, 13.872], [3.819, 7.048, 19.038], [5.416, 6.305, 24.396], [10.066, 5.21, 22.427], [7.163, 9.076, 26.16], [5.922, 0.544, 20.525], [7.166, 3.827, 26.162], [3.35, 4.03, 19.961], [0.162, 3.826, 26.159], [0.165, 5.194, 24.685], [8.916, 7.779, 25.789], [8.916, 6.306, 24.398], [1.612, 5.237, 21.112], [9.101, 9.25, 22.078], [1.583, 8.48, 13.549], [3.699, 6.152, 10.496], [7.73, 0.835, 12.361], [0.484, 9.707, 17.272], [5.562, 3.48, 18.884], [0.047, 5.288, 15.462], [0.567, 8.252, 17.721], [4.064, 7.469, 15.57], [8.52, 0.407, 20.739], [0.854, 3.144, 12.325], [8.046, 6.63, 15.847], [7.417, 5.158, 18.344], [9.308, 3.698, 17.705], [4.598, 7.453, 10.766], [1.643, 1.794, 12.648], [5.035, 6.488, 16.16], [2.973, 7.869, 16.512], [0.875, 4.641, 16.677], [8.402, 1.811, 13.376], [9.54, 6.165, 16.278], [8.354, 7.079, 14.383], [0.718, 2.119, 16.868], [4.037, 3.425, 18.729], [5.853, 2.99, 16.119], [3.494, 6.788, 14.268], [0.353, 3.408, 17.523], [7.562, 7.695, 16.712], [9.547, 1.2, 14.068], [3.794, 4.265, 17.467], [8.747, 3.041, 12.508], [7.784, 1.36, 16.664], [8.718, 4.645, 18.891], [8.862, 7.803, 20.849], [7.177, 0.753, 21.358], [3.459, 10.322, 22.512], [10.371, 0.089, 18.38], [7.185, 10.231, 22.553], [2.002, 1.706, 20.718], [5.77, 0.627, 15.29], [3.762, 8.513, 11.356], [6.728, 1.789, 15.767], [0.976, 0.582, 12.009]]}, "run_times": ["melt and quench of 2 cells with the learned potential PET-MAD, 64 runs (186 atoms): 3,452 to 8,199 s each on 4 vCPUs (AMD EPYC, Intel Xeon).", "r²SCAN relaxation, 126 runs (186 atoms): 158 to 898 s each on 16 vCPUs (AMD EPYC, Intel Xeon).", "HSE06 single point, 4 runs (186 atoms): 742 to 1,096 s each on 16 vCPUs (AMD EPYC)."]}